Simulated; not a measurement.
{"formula": "CrH", "space_group": "P6_3/mmc", "property": "the elastic constants, and the bulk, shear and Young's moduli", "method": {"name": "small strains, starting from the crystal as relaxed in vdW-DF-cx", "program": "VASP 6.6.1", "run_in": "vdW-DF-cx", "as_run": ["VASP strained the relaxed crystal, in vdW-DF-cx."], "in_general": "The cell is strained slightly along each independent direction, its atoms are relaxed, and the elastic constants are read from the stresses, in the ground state's own method and magnetic order. The moduli are Hill's means for a dense polycrystal at 0 K. They say how a perfect crystal gives at first, and nothing of when it yields or breaks. Our DFT code, VASP or ABINIT gives the forces and stresses, and our own scripts fit the constants to them. Outside our DFT code they also relax the atoms, and they correct VASP's stress for its cutoff."}, "notes": ["VASP strained the relaxed crystal, in vdW-DF-cx."], "values": {"bulk_modulus_in_GPa": 265, "shear_modulus_in_GPa": 168, "Young's_modulus_in_GPa": 416}, "structure": {"cell": {"a": 2.65, "c": 4.307}, "sites": [["Cr", "2c", "1/3", "2/3", 0.25], ["H", "2a", 0, 0, 0]], "relaxed_in": "vdW-DF-cx", "starting_structure": "a calculated one from the Alexandria database"}, "notes_on_the_results": {"notes": ["Elastic constants in GPa (atoms relaxed under strains of about 2%, x along a and y in the plane of a and b): C₁₁ = 458, C₁₂ = 179, C₁₃ = 154, C₃₃ = 494, C₄₄ = 201.", "A polycrystal, by Hill's mean: bulk modulus 265 GPa, shear modulus 168 GPa, Young's modulus 416 GPa, Poisson's ratio 0.24."]}, "run_times": {"this_calculation": ["The learned potential PET-OMat, finite-difference Hessian to precondition DFT's relaxation, 4 runs (4 atoms): 1 to 9 s each on 4 vCPUs (Intel Xeon), summing to 20 s.", "VASP, vdW-DF-cx relaxation in a fixed cell for the elastic constants, 4 runs (4 atoms, 13,328 k-points): from 43 s (1 step) to 12 min (3 steps) on 16 vCPUs, summing to 22 min.", "Together these used 5.9 vCPU-hours."]}}